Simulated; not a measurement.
{"formula": "SrMgSbF", "space_group": "P4/nmm", "property": "effective masses", "method": {"name": "r²SCAN without spin–orbit coupling or phonons, as the bare bands' conductivity masses, averaged over each edge's carriers at 300 K", "program": "The DFT code and BoltzTraP2 26.3.1", "known_error": "In our tests against HSE06 with spin–orbit coupling, r²SCAN's mean masses were 8% off for the electrons of 12 semiconductors and 13% off for the holes of nine, which were mostly too light."}, "notes": ["A carrier's mass is the harmonic mean over directions.", "The distance to the next band is the least at one k-point, among the states within 0.1 eV of the edge.", "Spin–orbit coupling on its heavy atoms can change the masses markedly.", "Values are capped at 50 mₑ. A heavier mass is only rough, and the interpolation's noise can make it far too light.", "Coordinates of k are in the reciprocal axes of the conventional cell.", "The remaining notes are on the crystal's structure and ground state.", "The gap in r²SCAN is typically 20 to 30% too narrow, by our tests.", "With spin–orbit coupling a gap in r²SCAN is usually too narrow, so it needn't be nearer the real one than the gap without."], "values": {"electron_mass_mₑ": 0.32, "electron_masses_by_direction_mₑ": {"in the ab plane": 0.25, "along c": 0.79}, "electron_density_of_states_mass_mₑ": 0.35, "effective_density_of_conduction_states_at_300_K_per_cm3": 5.3e+18, "conduction_bottom_at": "Γ", "distance_to_the_next_conduction_band_eV": 0.9, "hole_mass_mₑ": 0.54, "hole_masses_by_direction_mₑ": {"in the ab plane": 0.36, "along c": "over 50"}, "hole_density_of_states_mass_mₑ": 6.2, "effective_density_of_valence_states_at_300_K_per_cm3": 3.9e+20, "valence_top_at": "near k = (0.19, 0, 0.49)", "distance_to_the_next_valence_band_eV": 0.0}, "structure": {"origin_choice": 2, "cell": {"a": 4.467, "c": 9.442}, "sites": [["Sr", "2c", 0.25, 0.25, 0.3725], ["Mg", "2a", 0.75, 0.25, 0], ["Sb", "2c", 0.25, 0.25, 0.8121], ["F", "2b", 0.75, 0.25, 0.5]], "relaxed_in": "r²SCAN", "starting_structure": "a calculated one from the Alexandria database"}, "ground_state": {"method": "r²SCAN", "program": "dft", "energy_above_hull_meV_per_atom": 24, "magnetic_order": "none"}, "notes_on_the_results": {"notes": ["Holes, whose edge lies at a point near k = (0.19, 0, 0.49): 0.36 mₑ in the ab plane and over 130 along c, with a harmonic mean of 0.54. Their density-of-states mass, with all bands and valleys, is 6.25 mₑ. At the edge's own wavevector, the next band lies 0.75 eV lower. Among the states within 0.1 eV of the edge, that vertical distance falls to zero."]}, "run_times": {"this_property": ["r²SCAN single point with band energies, 2 runs (8 atoms, 75 k-points): 6 s (bands at 1 k-point) and 7 s (bands at 40 k-points) on 4 vCPUs (AMD EPYC).", "r²SCAN single point with band energies, 5 runs (8 atoms, 75 k-points): from 7 s (bands at 169 k-points) to 12 s (bands at 320 k-points) on 16 vCPUs (AMD EPYC), summing to 43 s.", "BoltzTraP2, band interpolation and Boltzmann transport (8 atoms, 4 bands, 671 irreducible k-points): 24 s on 4 vCPUs (AMD EPYC).", "Together these used 14 vCPU-minutes."]}}